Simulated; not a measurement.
{"formula": "RbB3O5", "space_group": "P2_12_12_1", "property": "effective masses", "method": {"name": "r²SCAN without spin–orbit coupling or phonons, as the bare bands' conductivity masses, averaged over each edge's carriers at 300 K", "program": "The DFT code and BoltzTraP2 26.3.1", "known_error": "We have no test on bands as narrow as its holes', whose masses depend strongly on the functional, and whose real carriers often hop as small polarons, while in our tests the electrons' masses of 12 semiconductors were 8% off HSE06's."}, "notes": ["A carrier's mass is the harmonic mean over directions.", "The distance to the next band is the least at one k-point, among the states within 0.1 eV of the edge.", "A density-of-states mass gives the effective density of states at 300 K, and can lie under the conductivity mass where a band isn't parabolic.", "The remaining notes are on the crystal's structure and ground state.", "The gap in r²SCAN is typically 20 to 30% too narrow, by our tests."], "structure": {"cell": {"a": 5.387, "b": 8.212, "c": 10.167}, "sites": [["Rb", "4a", 0.005, 0.2047, 0.133], ["B", "4a", 0.0396, 0.9421, 0.8144], ["B", "4a", 0.0943, 0.1554, 0.6486], ["B", "4a", 0.2037, 0.6139, 0.0361], ["O", "4a", 0.0579, 0.5523, 0.9394], ["O", "4a", 0.0619, 0.7811, 0.79], ["O", "4a", 0.1408, 0.4993, 0.5989], ["O", "4a", 0.1975, 0.771, 0.0775], ["O", "4a", 0.1946, 0.0491, 0.752]], "relaxed_in": "r²SCAN", "starting_structure": "a calculated one from the Materials Project"}, "values": {"electron_mass_mₑ": 0.58, "electron_masses_by_direction_mₑ": {"along c": 0.54, "along a": 0.57, "along b": 0.62}, "electron_density_of_states_mass_mₑ": 0.57, "effective_density_of_conduction_states_at_300_K_per_cm3": 1.1e+19, "conduction_bottom_at": "Γ", "distance_to_the_next_conduction_band_eV": 1.06, "hole_mass_mₑ": 13, "hole_masses_by_direction_mₑ": {"along a": 8.7, "along c": 14, "along b": 23}, "hole_density_of_states_mass_mₑ": 12, "effective_density_of_valence_states_at_300_K_per_cm3": 1e+21, "valence_top_at": "Γ", "distance_to_the_next_valence_band_eV": 0.0}, "ground_state": {"method": "r²SCAN", "program": "dft", "energy_above_hull_meV_per_atom": 0, "magnetic_order": "none"}, "run_times": {"this_property": ["r²SCAN single point with band energies, 5 runs (36 atoms, 24 k-points): from 15 s (bands at 30 k-points) to 78 s (bands at 320 k-points) on 16 vCPUs (AMD EPYC), summing to 3.7 min.", "r²SCAN single point with band energies (36 atoms, 24 k-points, bands at 1 k-point): 18 s on 4 vCPUs (AMD EPYC).", "BoltzTraP2, band interpolation and Boltzmann transport (36 atoms, 11 bands, 263 irreducible k-points): 3 s on 4 vCPUs (AMD EPYC).", "Together these used 60 vCPU-minutes."]}}